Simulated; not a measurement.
{"formula": "URh2Si2", "space_group": "I4/mmm", "property": "magnetic ground state among collinear orders", "method": {"name": "r²SCAN", "program": "dft", "known_error": "On compounds of Ce, Yb and the actinides in our tests, it told rightly whether a magnet has a net moment or is an antiferromagnet in 29 of 41, and gave moments to 30 of 43 that have no magnetic order."}, "notes": ["The moments are spins alone, and a site's is that within a sphere whose radius is about 0.4 of its atom's shortest bond.", "The values with spin–orbit coupling rest on a further run, with no atom moved and the spins started along c. All the others leave it out.", "A partly filled 5f shell has several states in r²SCAN, and a calculation can end in one that is up to 0.1 eV per atom above the lowest, with another gap and another ranking of the magnetic orders. In our tests, r²SCAN's volumes for metals with moments on uranium ran from 4% too small to 7% too large.", "The moments on uranium are the spins alone, without the orbital moment, which opposes the spin and is usually as large or larger. The real moments on uranium, and their order, may be quite different, and in many such metals they vanish.", "The fillings of the 5f orbitals in these states weren't compared, so some of the difference between them may not be a coupling of the spins.", "DFT can miss strong correlation in the 5f bands of uranium, so the real states at the Fermi level may be quite different.", "r²SCAN can give a metal moments that are too large, or that the real one lacks, and can choose the wrong order."], "caution": "Some of these results are doubtful; see the notes after them.", "structure": {"cell": {"a": 4.057, "c": 9.979}, "sites": [["U", "2a", 0, 0, 0], ["Rh", "4d", 0, 0.5, 0.25], ["Si", "4e", 0, 0, 0.3796]], "relaxed_in": "r²SCAN", "starting_structure": "a measured one from the Crystallography Open Database"}, "values": {"magnetic_order": "antiferromagnetic", "kind_of_order_is_decided_in_this_method": true, "net_moment_μB_per_formula_unit": 0.0, "site_moments_μB": {"U": [2.32, -2.32]}, "with_spin_orbit": {"sizes_of_spin_moments_μB": {"U": 2.11}}, "without_it_on_the_same_k_points": {"sizes_of_spin_moments_μB": {"U": 2.31}}, "list_of_orders": [{"order": "the ground state's order (spins opposed in none of the U–U pairs at 4.06 Å and 2/3 at 5.74 Å)", "energy_meV_per_magnetic_atom": -108}, {"order": "spins opposed in all of the U–U pairs at 4.06 Å and 1/3 at 5.74 Å", "energy_meV_per_magnetic_atom": -74}, {"order": "spins opposed in half of the U–U pairs at 4.06 Å and 2/3 at 5.74 Å", "energy_meV_per_magnetic_atom": -37}, {"order": "parallel spins", "energy_meV_per_magnetic_atom": 0}]}, "measured": ["The measured magnetic order is antiferromagnetic, in ferromagnetic sheets that alternate along c, at 4.2 K, by neutron diffraction, on a polycrystal (Ptasiewicz-Bak, Journal of Physics F: Metal Physics, 1981).", "The measured ordered moment of its U atoms is 1.96 μB, at 4.2 K, by neutron diffraction, on a polycrystal (Ptasiewicz-Bak, Journal of Physics F: Metal Physics, 1981). In U the orbital moment opposes the spin and is often the larger, so the measured moment can't be compared with a calculated spin, and any nearness of the two is chance.", "A real order can be non-collinear, or repeat over a longer distance than any of the few arrangements that are calculated.", "An ordered moment that is measured by neutrons includes the orbital part, and in an antiferromagnet is lowered by zero-point fluctuations of the spins, while a calculated one is the spin within a sphere."], "ground_state": {"method": "r²SCAN", "program": "dft", "energy_above_hull_meV_per_atom": 0}, "notes_on_the_results": {"notes": ["By their coarse meshes of k-points, the list's energies can be several meV off.", "Learned potentials relaxed some other structures of this formula and put them higher, and DFT didn't calculate them, so one may still be lower.", "Spins are parallel out to 5.74 Å, and opposed in all of the U–U pairs at 5.76 Å and in 4/5 at 8.12 Å. The spins form alternating (001) layers, 5.0 Å apart.", "This is the lowest state found from five collinear starts. The list's distances and energies, per U, are from rougher runs with fewer k-points, on the structure relaxed from parallel spins. With the two compared states relaxed and with the full k-points, this state lies 108 meV per U below parallel spins. The list leaves out the state without moments, which lies at +676."]}}